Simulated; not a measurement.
{"material": "amorphous SiO₂/largely crystalline HfO₂ with an oxide layer of 50% Ce and 50% Y", "family": "dipole layers between amorphous silica and largely crystalline hafnia", "design": {"dopant": "Y", "codopant": "Ce", "share": 50}, "added_cations_1e14_per_cm2": {"Ce": 3.63, "Y": 3.63}, "method": "Learned potentials made this structure. NEP89 quenched the two films, and PET-MAD relaxed them, and then, with every mass set to 25 u, melted the middle of the stack at 5000 K, held it at 3200 K for 4.5 ps, cooled it to 1400 K in 9 ps and then to 100 K, and relaxed it. r²SCAN at 500 eV (PAW, Γ point, dipole correction) then relaxed it for up to 12 steps, towards 0.12 eV/Å. Atoms tagged 0 stayed where the potentials put them, and those tagged 2 moved as one body. The undoped stacks' and crystalline oxides' values were calculated beforehand in the DFT code, with the same PAW files. A threshold shift is the vacuum step of a blank, which is the same stack with a layer of HfO₂, less this stack's.", "check_against_measurements": "This method missed its check: for six elements, differences between mean shifts were 0.32 V off, where 0.25 was allowed and predicting no change gives 0.44. That supports a large change's direction, and not its size. The other quantities are unchecked. No measured shift was compared for Ce. Measured with Y alone, in other stacks: −0.14 V for 0.1 nm of its oxide, and −0.22 V for 0.7 nm (Zheng et al., IEEE Transactions on Electron Devices, 2022).", "limits": "There is no silicon channel, gate metal or fixed charge, and the layer was put at the interface by hand. The potentials have no explicit long-range electrostatics. PET-MAD's energies favour large dipoles more than r²SCAN's do, so it probably exaggerates differences between layers. The slab's free faces can set its gap. The melt's height is fixed by an assumed volume for each oxide, which the added thickness mostly repeats.", "note": "This is one small glass. Its step scatters from glass to glass by 0.6 to 1.2 V, depending on the layer, so only the mean of many is a prediction. A state's shares are as the DFT code divides it among the atoms, and another division would give other shares.", "zero_of_the_shifts": "The blank only adds HfO₂ to HfO₂, which should shift nothing, yet its vacuum step lies 0.26 ± 0.05 V from that of the stack with no layer, for an unknown cause. So the zero of these shifts is unsure by about that much, and those from the blank were mostly more negative than the measured ones.", "threshold_shift_of_all_cells_V": {"mean": -0.413, "standard_error": 0.062, "cells": 125, "mean_from_the_stack_with_no_layer": -0.145}, "r2SCAN": {"vacuum_step_hafnia_less_silica_eV": -2.156, "slab_gap_eV": 1.083, "highest_filled_state_shares": {"O": 0.96, "Si": 0.03, "Hf": 0.0, "Y": 0.01, "Ce": 0.0}, "lowest_empty_state_shares": {"O": 0.04, "Si": 0.0, "Hf": 0.0, "Y": 0.0, "Ce": 0.95}, "threshold_shift_V": 0.86, "largest_force_left_eV_per_angstrom": 0.131, "dopants": {"Ce": {"effective_coordination_number": 5.32, "oxygen_bond_angstrom": 2.243, "share_of_its_oxygens_on_Si": 0.36, "share_of_its_oxygens_on_Hf": 0.68}, "Y": {"effective_coordination_number": 4.69, "oxygen_bond_angstrom": 2.222, "share_of_its_oxygens_on_Si": 0.56, "share_of_its_oxygens_on_Hf": 0.39}}, "Si_O_Si_bridges": 40, "oxygens_on_one_Si": 16, "O_O_bonds": 0}, "structure_from_the_learned_potentials": {"cell_angstrom": [10.5, 10.5, 29.0], "elements": "O O Si O O O O Si O O O Si O O O Si O Si Si O O O O O O O Si O Si Si O O O Si O O Si O Si O Si O O O O Si O O Si O Si O O O O Si O O Si O O Si Si O O Si Si O Si Si O O O O Hf O O O O O O O O O Hf Hf O Hf Hf O O Hf O Hf O O O Hf O Hf Hf O O O O O O Hf Hf O O O Hf Hf O O Hf O Hf O O Hf O O O Hf O O O O Hf Hf O Hf O O O Hf O O O O Hf Hf Y Ce O Ce Y O O Y O Y Ce O O O O O O O O Ce O O", "tags": "1000100110000110010010110010011010101111100110011111001110000100111100112212111222122212111221121121212122212211121212112222122111122211211121211111111111111111111111", "positions_angstrom": [[8.711, 7.278, 9.959], [10.329, 9.98, 5.306], [3.38, 1.358, 6.009], [6.757, 5.049, 8.203], [0.505, 9.993, 9.976], [6.169, 8.656, 5.506], [4.841, 9.188, 7.688], [3.664, 9.132, 11.739], [3.217, 2.044, 10.291], [3.032, 5.545, 5.081], [8.821, 7.913, 5.382], [7.364, 7.682, 6.049], [7.902, 3.769, 6.234], [8.763, 9.662, 8.882], [1.24, 0.887, 12.196], [0.332, 0.782, 6.124], [10.494, 8.426, 7.414], [4.196, 2.056, 9.027], [10.331, 9.633, 8.503], [9.469, 2.91, 8.23], [9.407, 4.722, 10.439], [4.723, 3.605, 8.83], [5.405, 5.743, 10.353], [6.909, 1.483, 12.189], [10.488, 4.592, 6.526], [1.016, 7.548, 5.115], [10.165, 3.567, 9.557], [3.54, 8.05, 5.743], [9.413, 3.357, 6.669], [8.018, 6.456, 13.832], [2.748, 5.826, 12.378], [0.295, 0.471, 7.728], [10.448, 2.236, 10.446], [10.304, 8.426, 5.784], [6.42, 6.37, 14.121], [1.853, 0.997, 5.688], [1.646, 6.97, 12.53], [8.211, 6.265, 12.241], [8.194, 0.796, 12.92], [9.112, 1.791, 13.845], [0.124, 0.704, 11.032], [9.912, 2.078, 5.802], [6.963, 6.157, 5.745], [6.789, 3.506, 10.451], [0.925, 4.463, 8.992], [3.625, 4.202, 5.847], [1.872, 6.428, 7.246], [2.213, 8.424, 12.002], [7.828, 8.368, 9.116], [3.911, 9.322, 10.159], [5.907, 4.508, 9.484], [2.006, 7.577, 16.783], [3.558, 1.579, 7.616], [3.666, 2.724, 5.157], [6.462, 8.938, 9.77], [5.154, 9.734, 9.191], [5.02, 3.471, 12.425], [4.324, 0.111, 5.542], [2.386, 6.914, 5.762], [5.187, 4.408, 6.214], [7.48, 7.823, 7.648], [9.315, 6.23, 11.062], [4.714, 9.126, 6.087], [2.556, 3.998, 7.07], [0.241, 6.678, 11.731], [2.387, 7.968, 15.245], [6.553, 3.076, 12.002], [2.176, 2.224, 14.661], [6.7, 4.818, 6.591], [1.29, 4.928, 7.482], [4.8, 8.226, 12.48], [5.34, 0.854, 9.245], [6.401, 5.688, 23.855], [1.151, 8.442, 22.094], [9.765, 1.717, 17.138], [1.143, 5.714, 21.903], [2.8, 1.694, 19.888], [5.207, 0.856, 15.317], [8.883, 5.374, 14.76], [4.655, 8.444, 22.083], [4.653, 0.469, 21.898], [6.401, 0.438, 23.85], [9.746, 9.831, 20.304], [2.898, 5.689, 23.849], [9.904, 9.562, 22.392], [8.149, 1.725, 23.487], [8.122, 9.994, 18.144], [8.15, 6.974, 23.485], [1.144, 0.674, 19.623], [9.621, 1.646, 19.193], [5.282, 4.586, 17.776], [4.651, 1.726, 23.481], [4.65, 3.192, 22.092], [4.447, 0.69, 19.805], [6.575, 4.698, 20.229], [9.901, 8.126, 23.919], [4.517, 9.894, 18.219], [7.95, 0.677, 19.833], [6.399, 8.129, 23.906], [8.271, 3.415, 14.836], [4.651, 6.979, 23.476], [1.215, 1.628, 17.686], [6.399, 2.879, 23.916], [6.372, 9.746, 20.215], [1.147, 3.19, 22.092], [9.898, 5.685, 23.855], [8.157, 8.439, 22.094], [8.39, 9.224, 15.607], [9.896, 4.308, 22.385], [9.897, 2.877, 23.912], [4.842, 7.32, 18.231], [9.911, 4.469, 20.292], [8.28, 5.544, 19.657], [2.897, 4.31, 22.385], [8.694, 7.854, 14.264], [2.904, 8.128, 23.906], [6.285, 8.738, 18.334], [9.904, 0.436, 23.864], [2.898, 8.437, 18.472], [2.59, 6.864, 19.561], [2.898, 2.878, 23.912], [2.904, 9.561, 22.381], [8.156, 0.463, 21.907], [4.652, 5.714, 21.899], [2.398, 9.568, 14.974], [1.149, 1.725, 23.484], [2.905, 0.437, 23.848], [9.251, 0.206, 11.82], [3.363, 4.659, 15.753], [6.256, 1.66, 19.262], [2.207, 3.139, 16.474], [6.401, 4.31, 22.386], [8.147, 3.185, 22.092], [1.148, 6.976, 23.483], [6.559, 8.754, 16.309], [1.311, 4.648, 17.803], [8.148, 5.713, 21.903], [1.241, 5.317, 19.741], [2.912, 9.681, 20.219], [2.888, 4.36, 20.296], [1.146, 0.467, 21.903], [7.549, 10.202, 13.96], [6.407, 9.561, 22.381], [9.665, 8.538, 18.715], [3.217, 2.138, 12.369], [5.738, 2.479, 16.981], [7.558, 3.809, 13.022], [5.084, 5.759, 16.041], [4.902, 5.964, 12.353], [10.303, 6.71, 19.069], [3.745, 2.284, 17.374], [0.92, 0.564, 14.318], [3.973, 7.57, 15.079], [4.592, 5.53, 19.632], [5.056, 9.66, 14.421], [7.898, 2.104, 16.476], [7.739, 7.479, 19.15], [9.478, 7.934, 16.8], [6.369, 3.904, 15.466], [3.867, 0.043, 12.586], [8.612, 5.022, 17.731], [1.036, 9.462, 18.48], [10.274, 3.301, 15.987], [10.225, 5.775, 16.676], [9.89, 0.106, 15.929], [1.377, 7.193, 14.186]]}, "structure_after_r2SCAN": {"cell_angstrom": [10.5, 10.5, 29.0], "elements": "O O Si O O O O Si O O O Si O O O Si O Si Si O O O O O O O Si O Si Si O O O Si O O Si O Si O Si O O O O Si O O Si O Si O O O O Si O O Si O O Si Si O O Si Si O Si Si O O O O Hf O O O O O O O O O Hf Hf O Hf Hf O O Hf O Hf O O O Hf O Hf Hf O O O O O O Hf Hf O O O Hf Hf O O Hf O Hf O O Hf O O O Hf O O O O Hf Hf O Hf O O O Hf O O O O Hf Hf Y Ce O Ce Y O O Y O Y Ce O O O O O O O O Ce O O", "tags": "1000100110000110010010110010011010101111100110011111001110000100111100112212111222122212111221121121212122212211121212112222122111122211211121211111111111111111111111", "positions_angstrom": [[8.704, 7.288, 9.881], [10.329, 9.98, 5.306], [3.38, 1.358, 6.009], [6.757, 5.049, 8.203], [0.536, 9.949, 9.958], [6.169, 8.656, 5.506], [4.841, 9.188, 7.688], [3.6, 9.091, 11.705], [3.23, 2.005, 10.291], [3.032, 5.545, 5.081], [8.821, 7.913, 5.382], [7.364, 7.682, 6.049], [7.902, 3.769, 6.234], [8.757, 9.695, 8.862], [1.175, 0.799, 12.178], [0.332, 0.782, 6.124], [10.494, 8.426, 7.414], [4.203, 2.056, 9.014], [10.331, 9.633, 8.503], [9.469, 2.91, 8.23], [9.365, 4.67, 10.337], [4.723, 3.605, 8.83], [5.461, 5.695, 10.382], [6.797, 1.341, 12.13], [10.488, 4.592, 6.526], [1.016, 7.548, 5.115], [10.192, 3.529, 9.529], [3.54, 8.05, 5.743], [9.413, 3.357, 6.669], [8.098, 6.247, 13.654], [2.697, 5.738, 12.1], [0.295, 0.471, 7.728], [10.473, 2.208, 10.438], [10.304, 8.426, 5.784], [6.524, 6.162, 14.05], [1.853, 0.997, 5.688], [1.591, 6.851, 12.335], [8.147, 6.117, 12.063], [8.119, 0.618, 12.771], [9.024, 1.589, 13.689], [0.084, 0.66, 10.988], [9.912, 2.078, 5.802], [6.963, 6.157, 5.745], [6.768, 3.397, 10.391], [0.953, 4.437, 8.994], [3.625, 4.202, 5.847], [1.872, 6.428, 7.246], [2.143, 8.386, 12.001], [7.818, 8.403, 9.091], [3.886, 9.346, 10.151], [5.927, 4.476, 9.472], [2.132, 6.918, 16.535], [3.558, 1.579, 7.616], [3.666, 2.724, 5.157], [6.455, 8.955, 9.774], [5.15, 9.743, 9.179], [5.006, 3.392, 12.396], [4.324, 0.111, 5.542], [2.386, 6.914, 5.762], [5.187, 4.408, 6.214], [7.48, 7.823, 7.648], [9.265, 6.176, 10.911], [4.714, 9.126, 6.087], [2.556, 3.998, 7.07], [0.186, 6.638, 11.573], [2.556, 7.366, 15.036], [6.527, 2.962, 11.933], [2.256, 1.693, 14.708], [6.7, 4.818, 6.591], [1.29, 4.928, 7.482], [4.767, 8.177, 12.394], [5.344, 0.856, 9.242], [6.438, 5.246, 23.539], [1.188, 8.0, 21.779], [9.911, 1.354, 16.768], [1.18, 5.272, 21.588], [2.699, 1.269, 19.781], [5.237, 0.638, 15.203], [9.027, 5.173, 14.518], [4.692, 8.002, 21.767], [4.691, 0.027, 21.582], [6.439, -0.004, 23.535], [9.805, 9.383, 19.985], [2.936, 5.248, 23.533], [9.941, 9.12, 22.076], [8.187, 1.283, 23.172], [8.189, 9.523, 17.797], [8.187, 6.532, 23.169], [1.139, 0.168, 19.359], [9.659, 1.179, 18.817], [5.508, 4.188, 17.624], [4.688, 1.285, 23.166], [4.687, 2.751, 21.777], [4.381, 0.391, 19.408], [6.626, 4.244, 19.951], [9.938, 7.685, 23.604], [4.55, 9.426, 17.946], [8.008, 0.231, 19.517], [6.436, 7.687, 23.591], [8.376, 3.191, 14.66], [4.688, 6.537, 23.161], [1.315, 1.123, 17.463], [6.436, 2.437, 23.6], [6.48, 9.284, 19.894], [1.184, 2.748, 21.776], [9.935, 5.243, 23.539], [8.194, 7.997, 21.779], [8.485, 8.96, 15.401], [9.933, 3.867, 22.069], [9.935, 2.435, 23.597], [4.911, 6.873, 17.881], [9.955, 4.035, 19.97], [8.309, 5.073, 19.326], [2.935, 3.868, 22.069], [8.764, 7.672, 14.004], [2.941, 7.686, 23.59], [6.328, 8.327, 18.055], [9.941, -0.006, 23.548], [2.94, 8.013, 18.179], [2.652, 6.459, 19.301], [2.936, 2.436, 23.596], [2.941, 9.119, 22.065], [8.194, 0.021, 21.591], [4.689, 5.272, 21.584], [2.844, 8.975, 15.037], [1.186, 1.283, 23.168], [2.942, -0.005, 23.533], [9.159, 0.111, 11.626], [3.749, 3.886, 15.687], [6.335, 1.226, 18.98], [2.479, 2.579, 16.497], [6.438, 3.868, 22.071], [8.184, 2.744, 21.776], [1.185, 6.534, 23.168], [6.587, 8.442, 16.015], [1.449, 4.152, 17.551], [8.185, 5.271, 21.587], [1.304, 4.892, 19.467], [2.918, 9.288, 19.876], [2.961, 3.94, 19.98], [1.184, 0.025, 21.587], [7.524, 9.965, 13.79], [6.445, 9.12, 22.066], [9.694, 8.066, 18.409], [3.16, 2.095, 12.34], [5.9, 2.157, 16.807], [7.595, 3.67, 12.896], [5.281, 5.372, 15.872], [4.851, 5.863, 12.343], [10.375, 6.24, 18.713], [3.951, 1.688, 17.59], [1.375, -0.129, 14.119], [3.973, 6.708, 14.602], [4.646, 5.149, 19.372], [5.182, 9.408, 14.316], [8.006, 1.704, 16.265], [7.78, 7.012, 18.827], [9.542, 7.528, 16.488], [6.52, 3.622, 15.307], [3.674, -0.074, 12.679], [8.657, 4.626, 17.387], [1.069, 8.951, 18.138], [10.308, 3.048, 15.762], [10.37, 5.367, 16.406], [10.088, -0.254, 15.539], [1.331, 6.969, 14.004]]}, "run_times": ["melt and quench of 2 cells with the learned potential PET-MAD, 64 runs (166 atoms): 2,122 to 6,489 s each on 4 vCPUs (AMD EPYC, Intel Xeon).", "r²SCAN relaxation, 128 runs (166 atoms): 437 to 18,633 s each on 16 vCPUs (AMD EPYC, Intel Xeon).", "HSE06 single point, 4 runs (166 atoms): 492 to 839 s each on 16 vCPUs (AMD EPYC)."]}